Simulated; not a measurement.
{"formula": "C32H28N2S4", "space_group": "P-1", "property": "refractive index and optical absorption", "method": {"name": "r²SCAN+rVV10 by independent particles, moved to HSE06's gap, without excitons, local fields, phonons or spin–orbit coupling", "program": "dft", "known_error": "In our tests on three crystals of molecules or rare-gas atoms the refractive index was 6 to 9% too high, partly because their relaxed cells are denser than the measured ones."}, "notes": ["Local fields, which are strong in a molecule or a molecular ion, would lower the index most along its bonds, and can halve the birefringence.", "The onsets rest on HSE06's gap, which is too narrow in such crystals, and leave out excitons, which lower a real edge and so take back much of that error, or reverse it. In our two tests, that gap lay 0.3 and 0.4 eV above the measured edge of absorption.", "Coordinates of k are in the reciprocal axes of the conventional cell.", "The remaining notes are on the crystal's structure and ground state.", "In a crystal of molecules, the gap in r²SCAN+rVV10 was typically 35 to 45% narrower than by G₀W₀ in our tests."], "values": {"refractive_index_at_long_wavelengths": 1.85, "electronic_permittivity": 3.43, "refractive_index_at_589_nm": 1.91, "refractive_index_at_589_nm_by_polarisation": {"at 39° from c": 1.77, "at 43° from a": 1.87, "at 45° from b": 2.09}, "birefringence_at_long_wavelengths": 0.281, "birefringence_at_589_nm": 0.32, "abbe_number": 19, "onset_of_direct_absorption_at_1_per_μm_eV": 3.72, "onset_above_band_gap_eV": 0.02, "onset_of_direct_absorption_at_10_per_μm_eV": 4.04, "direct_absorption_at_589_nm_per_μm": 0, "efficiency_of_an_ideal_solar_cell_0.5_μm_thick_by_direct_absorption_percent": 0.5}, "structure": {"cell": {"a": 6.329, "b": 9.565, "c": 11.847, "alpha": 90.08, "beta": 103.27, "gamma": 106.97}, "sites": [["C", "2i", 0.0109, 0.189, 0.2504], ["C", "2i", 0.0529, 0.4289, 0.3342], ["C", "2i", 0.1397, 0.3355, 0.2813], ["C", "2i", 0.1616, 0.6216, 0.6427], ["C", "2i", 0.1692, 0.1932, 0.5679], ["C", "2i", 0.2041, 0.8615, 0.726], ["C", "2i", 0.2095, 0.2602, 0.6779], ["C", "2i", 0.2564, 0.163, 0.0896], ["C", "2i", 0.2891, 0.7675, 0.6729], ["C", "2i", 0.3389, 0.6915, 0.0087], ["C", "2i", 0.3375, 0.1471, 0.5356], ["C", "2i", 0.3861, 0.0783, 0.0427], ["C", "2i", 0.4111, 0.7637, 0.2754], ["C", "2i", 0.4207, 0.2837, 0.7565], ["C", "2i", 0.4265, 0.8536, 0.003], ["C", "2i", 0.454, 0.8319, 0.3856], ["H", "2i", 0.0061, 0.1763, 0.507], ["H", "2i", 0.0778, 0.2945, 0.704], ["H", "2i", 0.1567, 0.5414, 0.3592], ["H", "2i", 0.1281, 0.1849, 0.0183], ["H", "2i", 0.1751, 0.6632, 0.0319], ["H", "2i", 0.2273, 0.5482, 0.6009], ["H", "2i", 0.2487, 0.7498, 0.2147], ["H", "2i", 0.3048, 0.9749, 0.7497], ["H", "2i", 0.3084, 0.3778, 0.2658], ["H", "2i", 0.3155, 0.6323, 0.9256], ["H", "2i", 0.3039, 0.0945, 0.4496], ["H", "2i", 0.3223, 0.8685, 0.4095], ["H", "2i", 0.3707, 0.2676, 0.1323], ["H", "2i", 0.457, 0.8093, 0.6564], ["N", "2i", 0.317, 0.9333, 0.0451], ["S", "2i", 0.1091, 0.0568, 0.1912], ["S", "2i", 0.4605, 0.3804, 0.8904]], "relaxed_in": "r²SCAN+rVV10", "starting_structure": "a measured one from the Crystallography Open Database"}, "ground_state": {"method": "r²SCAN+rVV10", "program": "dft", "energy_above_hull_meV_per_atom": 180, "magnetic_order": "none"}, "notes_on_the_results": {"notes": ["Every transition is moved up by 0.86 eV, which makes the least direct gap 3.72 eV, as in HSE06. That is also its band gap, to within 0.02 eV.", "The transition across r²SCAN+rVV10's least direct gap, at a point near k = (−0.46, 0.53, 0.23), is weak: its Kane energy 2|p|²/m is 0.22 eV, as a mean over polarisations. The first transition at that point whose mean Kane energy is 1 eV or more lies 1.14 eV higher.", "Some polarisation reaches 1 per μm at 3.72 eV, and at 3.88 eV all of them do, a spread of 0.16 eV. The first polarisation lies at 27° from b and the last at 40° from c, 85° apart.", "Up to 11 eV, the mean ε₂, smoothed by 0.1 eV, has peaks of 0.91 at 3.9 eV, 3.9 at 4.9 eV and 4.4 at 6.2 eV."]}, "run_times": {"this_property": ["HSE06 single point with band energies (66 atoms, 16 k-points, bands at 6 k-points): 36 s on 32 vCPUs (Intel Xeon).", "r²SCAN+rVV10 single point with independent-particle optics (66 atoms, 24 k-points, 12-point k-mesh for the optics, 255 bands, k·p interpolation between the k-points): 57 s on 16 vCPUs (Intel Xeon).", "r²SCAN+rVV10 single point with independent-particle optics (66 atoms, 24 k-points, 1 k-point for the optics, 93 empty bands): 20 s on 16 vCPUs (AMD EPYC).", "Together these used 40 vCPU-minutes."]}}